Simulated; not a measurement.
{"formula": "Pb0.489Mg0.511Se", "space_group": "Fm-3m", "property": "random alloy", "of": {"alloy": "Pb1-xMgxSe", "x": 0.511}, "method": {"name": "r²SCAN+rVV10 on a special quasirandom cell of 90 atoms, at 0 K and without the entropy of mixing; the gap is HSE06's without spin–orbit coupling, self-consistent on one k-point, plus what a dense mesh adds in the end members, and with degenerate band edges averaged", "program": "The DFT code, and icet 4.0 for the arrangement", "known_error": "In our tests on 56 compounds of Tl, Pb or Bi, HSE06 without spin–orbit coupling missed the measured gap by 0.5 eV on average, and was usually too wide."}, "notes": ["That figure is of the gap at L, which is 0.72 eV in PbSe and 5.37 in MgSe.", "The distances are means over each shared site's 6 nearest atoms.", "The formation energy is relative to fcc Pb, hcp Mg and trigonal Se."], "caution": "Some of these results are doubtful; see the notes after them.", "structure": {"cell": {"a": 5.828}, "sites": [[{"Pb": 0.489, "Mg": 0.511}, "4a", 0, 0, 0], ["Se", "4b", 0.5, 0.5, 0.5]], "relaxed_in": "r²SCAN+rVV10", "starting_structure": "one between the relaxed PbSe and MgSe, both begun in the structure of PbSe, which is a measured one from the Crystallography Open Database"}, "values": {"band_gap_eV": 1.86, "band_gap_with_spin_orbit_eV": 1.44, "gap_type": null, "bowing_at_this_x_eV": null, "end_members_gaps_in_this_structure_eV": {"PbSe": 0.72, "MgSe": 2.67}, "mixing_energy_meV_per_atom": 63.1, "interaction_parameter_eV_per_shared_site": 0.505, "formation_energy_eV_per_atom": -1.017, "density_g_per_cm3": 6.47, "volume_Å3_per_atom": 24.74, "volume_above_vegards_law_percent": 2.0, "mean_nearest_neighbour_distances_Å": {"Pb–Se": 3.03, "Mg–Se": 2.82}}, "ground_state": {"method": "r²SCAN+rVV10", "program": "dft", "energy_above_hull_meV_per_atom": 63}, "notes_on_the_results": {"notes": ["The gap lies 0.1 eV above the line between the end members', and may be too wide by about as much, since so small a cell lacks the larger clusters that would narrow it.", "The valence top has only 7% of its weight at L, unlike an end member's, so the gap counts as neither direct nor indirect. It may be narrower in a larger cell.", "The gap with spin–orbit coupling is HSE06's, less the 0.42 eV that the coupling takes from r²SCAN+rVV10's gap in this cell.", "The bowing has no value, since a band edge is unlike the end members'. Taken as they stand, the gaps would give 4.94 eV.", "The structure is the supercell's average, in PbSe's symmetry, and the atoms lie up to 0.48 Å from its sites. A learned potential took the relaxation's first steps, and DFT finished it."]}, "run_times": {"this_property": ["r²SCAN+rVV10 single point, 4 runs (2 atoms): from 3 s (6×6×6 k-mesh, spin-polarised) to 8 s (360 k-points) on 4 vCPUs (AMD EPYC), summing to 17 s.", "r²SCAN+rVV10 relaxation (2 atoms, 7×7×7 k-mesh, 4 steps): 10 s on 4 vCPUs (AMD EPYC 7R43).", "r²SCAN+rVV10 single point with band energies, 3 runs (2 atoms): from 3 s (7×7×7 k-mesh, bands at 73 k-points) to 5 s (45 k-points, bands at 3 k-points) on 4 vCPUs, summing to 11 s.", "r²SCAN+rVV10+SOC single point with band energies, 2 runs (2 atoms): 4 s (6×6×6 k-mesh, bands at 6 k-points) and 8 s (45 k-points, bands at 3 k-points) on 4 vCPUs (AMD EPYC).", "r²SCAN+rVV10+SOC single point with density of states (2 atoms, 13×13×13 k-mesh): 9 s on 4 vCPUs (AMD EPYC).", "The learned potential PET-MAD, first guess at the structure, which DFT may not use (2 atoms): 12 s on 4 vCPUs (AMD EPYC).", "r²SCAN+rVV10 single point, 4 runs (2 atoms): from 4 s (6×6×6 k-mesh, spin-polarised) to 9 s (360 k-points) on 4 vCPUs (Intel Xeon), summing to 27 s.", "r²SCAN+rVV10 relaxation, 3 runs (2 atoms): from 5 s (5×5×5 k-mesh, 2 steps) to 6 s (5×5×5 k-mesh, 5 steps) on 4 vCPUs (Intel Xeon), summing to 17 s.", "r²SCAN+rVV10 relaxation (90 atoms, 2×2×2 k-mesh, 5 steps): 88 s on 16 vCPUs (AMD EPYC).", "r²SCAN+rVV10 single point with band energies, 6 runs (2 atoms): from 4 s (6×6×6 k-mesh, bands at 18 k-points) to 6 s (45 k-points, bands at 3 k-points) on 4 vCPUs (Intel Xeon), summing to 30 s.", "r²SCAN+rVV10 single point with band energies (90 atoms, 1 k-point, bands at 4 k-points): 50 s on 16 vCPUs (Intel Xeon).", "The learned potential PET-MAD, relaxations of the shaken end members, with the choice of their supercell (90 atoms): 51 s on 4 vCPUs (AMD EPYC).", "HSE06 single point with band energies, 2 runs (2 atoms, bands at 3 k-points): 10 s (6×6×6 k-mesh) and 11 s (45 k-points) on 16 vCPUs (AMD EPYC).", "HSE06 single point with band energies, 2 runs (2 atoms, bands at 3 k-points): 3 s (6×6×6 k-mesh) and 4 s (45 k-points) on 16 vCPUs (AMD EPYC).", "icet and the learned potential PET-MAD, search for a special quasirandom structure, and its relaxation to start DFT from (90 atoms): 83 s on 4 vCPUs (AMD EPYC).", "r²SCAN+rVV10+SOC single point with band energies (2 atoms, 45 k-points, bands at 3 k-points): 8 s on 4 vCPUs (Intel Xeon).", "r²SCAN+rVV10+SOC single point with band energies (90 atoms, 1 k-point, bands at 1 k-point): 3.0 min on 16 vCPUs (Intel Xeon).", "HSE06 single point with unfolded bands (90 atoms, 1 k-point, bands at 1 k-point): 21 min on 32 vCPUs (Intel Xeon).", "Together these used 13 vCPU-hours.", "Of these, the runs added for a random alloy's supercell (methods run: r²SCAN+rVV10, a learned potential, HSE06, r²SCAN+rVV10+SOC) used 13 vCPU-hours.", "A calculation may also rest on runs that weren't added for it.", "Its runs, timed or not, include those on its pure end members."]}}